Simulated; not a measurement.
{"material": "amorphous SiO₂/largely crystalline HfO₂ with an oxide layer of 75% Th and 25% Al", "family": "dipole layers between amorphous silica and largely crystalline hafnia", "design": {"dopant": "Th", "codopant": "Al", "share": 25}, "added_cations_1e14_per_cm2": {"Al": 1.81, "Th": 5.44}, "method": "Learned potentials made this structure. NEP89 quenched the two films, and PET-MAD relaxed them, and then, with every mass set to 25 u, melted the middle of the stack at 5000 K, held it at 3200 K for 4.5 ps, cooled it to 1400 K in 9 ps and then to 100 K, and relaxed it. r²SCAN at 500 eV (PAW, Γ point, dipole correction) then relaxed it for up to 12 steps, towards 0.12 eV/Å. Atoms tagged 0 stayed where the potentials put them, and those tagged 2 moved as one body. The undoped stacks' and crystalline oxides' values were calculated beforehand in the DFT code, with the same PAW files. A threshold shift is the vacuum step of a blank, which is the same stack with a layer of HfO₂, less this stack's.", "check_against_measurements": "This method missed its check: for six elements, differences between mean shifts were 0.32 V off, where 0.25 was allowed and predicting no change gives 0.44. That supports a large change's direction, and not its size. The other quantities are unchecked. Measured with Al alone, in other stacks: +40 mV for each 10¹⁴/cm² (Suarez-Segovia et al., IEEE Electron Device Letters), and +0.12 V for 0.56 nm of its oxide (Zheng et al., IEEE Transactions on Electron Devices, 2022). No measured shift was compared for Th.", "limits": "There is no silicon channel, gate metal or fixed charge, and the layer was put at the interface by hand. The potentials have no explicit long-range electrostatics. PET-MAD's energies favour large dipoles more than r²SCAN's do, so it probably exaggerates differences between layers. The slab's free faces can set its gap. The melt's height is fixed by an assumed volume for each oxide, which the added thickness mostly repeats.", "note": "This is one small glass. Its step scatters from glass to glass by 0.6 to 1.2 V, depending on the layer, so only the mean of many is a prediction. A state's shares are as the DFT code divides it among the atoms, and another division would give other shares.", "zero_of_the_shifts": "The blank only adds HfO₂ to HfO₂, which should shift nothing, yet its vacuum step lies 0.26 ± 0.05 V from that of the stack with no layer, for an unknown cause. So the zero of these shifts is unsure by about that much, and those from the blank were mostly more negative than the measured ones. This layer's mean shift is negative from the blank and positive from the stack with no layer, so the calculation doesn't show which way it moves a threshold.", "threshold_shift_of_all_cells_V": {"mean": -0.252, "standard_error": 0.064, "cells": 127, "mean_from_the_stack_with_no_layer": 0.019}, "r2SCAN": {"vacuum_step_hafnia_less_silica_eV": -1.518, "slab_gap_eV": 4.17, "highest_filled_state_shares": {"O": 0.93, "Si": 0.01, "Hf": 0.01, "Al": 0.01, "Th": 0.04}, "lowest_empty_state_shares": {"O": 0.41, "Si": 0.0, "Hf": 0.54, "Al": 0.0, "Th": 0.05}, "threshold_shift_V": 0.552, "largest_force_left_eV_per_angstrom": 0.7, "dopants": {"Al": {"effective_coordination_number": 3.94, "oxygen_bond_angstrom": 1.772, "share_of_its_oxygens_on_Si": 0.29, "share_of_its_oxygens_on_Hf": 0.57}, "Th": {"effective_coordination_number": 4.97, "oxygen_bond_angstrom": 2.316, "share_of_its_oxygens_on_Si": 0.36, "share_of_its_oxygens_on_Hf": 0.48}}, "Si_O_Si_bridges": 43, "oxygens_on_one_Si": 10, "O_O_bonds": 0}, "HSE06_on_that_structure": {"vacuum_step_hafnia_less_silica_eV": -1.662, "slab_gap_eV": 5.205}, "structure_from_the_learned_potentials": {"cell_angstrom": [10.5, 10.5, 29.0], "elements": "O Si Si Si O O O Si O O O O O O O Si O O Si Si O O Si O O Si O O Si O Si O Si O Si O O O Si O O O O O Si Si O O O Si O O O O Si O O Si O O O O O Si O Si O Si Si Si O O O O Hf O O O Hf Hf O Hf O Hf Hf O O Hf O O O O Hf O O O O Hf Hf O O O Hf O O Hf O O O O Hf O Hf Hf O O Hf Hf Hf O O O O O O O O O Hf O O Hf Hf Hf Hf O O O O Hf O O O O O O O O O O O Al O O Th Th Th Al Th O Th O Th O O O O", "tags": "00010101100101010011101101110001011110000001000010010101011110101100010112121211111222221212111212222222112122211212121121221211112122121122211111111111111111111111111", "positions_angstrom": [[7.743, 0.365, 5.354], [9.655, 6.299, 7.972], [7.18, 1.645, 6.229], [9.041, 6.252, 11.044], [1.966, 5.513, 5.556], [2.822, 4.023, 9.5], [10.245, 7.582, 7.187], [1.865, 9.207, 10.081], [0.49, 10.03, 10.25], [6.762, 8.245, 5.159], [7.498, 1.3, 7.807], [9.194, 1.191, 9.826], [8.402, 5.485, 7.322], [8.919, 8.986, 14.269], [0.429, 5.288, 7.894], [8.018, 0.772, 10.843], [3.124, 0.401, 6.58], [3.268, 7.054, 7.318], [1.418, 6.675, 11.704], [3.669, 5.024, 10.448], [6.646, 3.895, 13.094], [9.973, 4.476, 5.602], [5.265, 4.684, 12.817], [0.862, 0.213, 12.954], [5.882, 6.712, 7.146], [5.923, 7.245, 13.799], [6.558, 8.659, 13.241], [7.076, 10.276, 9.948], [1.796, 0.036, 7.45], [5.55, 1.588, 6.029], [4.544, 6.226, 7.905], [1.585, 7.658, 10.43], [3.195, 3.532, 7.996], [9.187, 6.668, 9.477], [7.906, 3.54, 12.107], [7.388, 2.189, 11.31], [0.242, 1.828, 14.953], [1.057, 1.199, 8.344], [6.973, 10.341, 8.356], [4.412, 6.795, 5.02], [4.245, 4.676, 7.522], [9.366, 8.758, 5.168], [4.045, 2.17, 8.105], [4.696, 4.184, 11.38], [7.913, 9.271, 5.748], [8.308, 4.665, 5.924], [7.144, 5.593, 5.121], [2.264, 9.379, 8.495], [9.188, 10.154, 16.759], [2.872, 6.86, 5.74], [5.365, 10.351, 7.998], [4.431, 6.184, 9.548], [7.734, 9.245, 7.397], [2.857, 9.807, 11.243], [6.051, 6.814, 5.535], [0.87, 2.23, 10.695], [7.751, 3.126, 5.898], [8.14, 8.857, 12.809], [0.023, 5.853, 11.588], [8.558, 7.584, 11.88], [9.271, 3.184, 12.851], [1.903, 3.441, 6.984], [1.588, 7.317, 13.168], [0.908, 4.65, 6.461], [2.6, 5.555, 11.568], [2.496, 0.088, 12.644], [0.64, 10.018, 6.479], [0.274, 8.526, 5.988], [4.538, 0.976, 7.147], [0.294, 1.076, 9.772], [1.712, 7.989, 5.35], [8.37, 10.299, 12.104], [2.198, 7.699, 16.384], [2.333, 5.851, 22.159], [10.082, 2.313, 19.748], [10.306, 2.356, 21.952], [6.725, 10.289, 16.133], [2.334, 9.352, 22.162], [4.94, 2.304, 19.87], [4.736, 5.967, 19.903], [3.973, 9.738, 18.008], [10.085, 5.797, 19.826], [7.726, 7.573, 16.603], [3.8, 9.35, 23.559], [6.464, 0.607, 22.457], [7.58, 2.358, 22.16], [5.052, 5.856, 21.975], [6.464, 7.605, 22.458], [5.28, 6.32, 12.62], [5.095, 0.604, 23.932], [3.753, 4.106, 20.14], [7.91, 4.107, 23.976], [10.301, 9.382, 19.884], [6.275, 3.97, 20.269], [8.648, 5.749, 18.346], [7.577, 9.357, 22.162], [0.978, 7.514, 20.257], [3.8, 2.35, 23.559], [9.057, 2.356, 23.54], [10.349, 7.606, 23.907], [7.908, 0.608, 23.975], [10.305, 5.855, 21.952], [3.799, 5.85, 23.557], [5.052, 9.356, 21.976], [4.735, 7.616, 14.856], [2.357, 0.637, 18.5], [2.652, 7.6, 23.976], [6.213, 0.691, 20.331], [2.652, 4.101, 23.975], [5.095, 7.602, 23.933], [1.22, 0.601, 22.44], [6.237, 2.273, 18.133], [2.182, 7.468, 18.422], [1.22, 4.1, 22.438], [0.97, 0.669, 20.269], [2.651, 0.6, 23.98], [7.459, 4.072, 18.583], [9.057, 5.854, 23.54], [2.357, 4.121, 18.686], [6.733, 9.391, 18.56], [10.35, 4.102, 23.908], [9.029, 7.79, 19.765], [10.347, 0.605, 23.908], [5.095, 4.104, 23.934], [8.823, 2.531, 17.949], [5.053, 2.357, 21.976], [1.189, 9.36, 18.429], [6.174, 7.616, 20.347], [5.031, 9.491, 19.815], [3.705, 7.798, 19.8], [2.334, 2.349, 22.162], [7.409, 7.439, 18.643], [1.219, 7.602, 22.438], [9.056, 9.355, 23.54], [7.678, 0.651, 17.897], [7.579, 5.856, 22.161], [8.971, 3.996, 20.055], [0.971, 4.1, 20.28], [7.91, 7.605, 23.974], [6.464, 4.106, 22.458], [10.305, 9.355, 21.952], [2.512, 4.221, 16.528], [9.02, 0.444, 19.483], [1.018, 2.423, 18.276], [2.248, 0.412, 16.451], [6.134, 5.856, 18.504], [8.106, 4.932, 11.213], [3.691, 0.624, 20.06], [6.883, 4.437, 16.526], [1.25, 4.522, 14.266], [7.097, 6.359, 14.391], [8.039, 9.144, 15.822], [4.352, 4.497, 14.175], [0.919, 5.752, 18.294], [4.382, 9.89, 15.757], [4.807, 3.366, 16.217], [0.632, 10.168, 15.13], [7.818, 5.856, 15.868], [2.669, 6.207, 14.785], [3.46, 5.832, 18.295], [0.99, 2.773, 12.771], [3.616, 2.438, 18.197], [0.175, 3.681, 16.156], [2.948, 1.624, 12.706], [9.436, 5.278, 15.716], [4.747, 1.521, 15.35], [2.915, 9.773, 14.01]]}, "structure_after_r2SCAN": {"cell_angstrom": [10.5, 10.5, 29.0], "elements": "O Si Si Si O O O Si O O O O O O O Si O O Si Si O O Si O O Si O O Si O Si O Si O Si O O O Si O O O O O Si Si O O O Si O O O O Si O O Si O O O O O Si O Si O Si Si Si O O O O Hf O O O Hf Hf O Hf O Hf Hf O O Hf O O O O Hf O O O O Hf Hf O O O Hf O O Hf O O O O Hf O Hf Hf O O Hf Hf Hf O O O O O O O O O Hf O O Hf Hf Hf Hf O O O O Hf O O O O O O O O O O O Al O O Th Th Th Al Th O Th O Th O O O O", "tags": "00010101100101010011101101110001011110000001000010010101011110101100010112121211111222221212111212222222112122211212121121221211112122121122211111111111111111111111111", "positions_angstrom": [[7.743, 0.365, 5.354], [9.655, 6.299, 7.972], [7.18, 1.645, 6.229], [9.382, 6.109, 11.064], [1.966, 5.513, 5.556], [2.916, 4.039, 9.547], [10.245, 7.582, 7.187], [2.167, 9.257, 10.119], [1.064, 10.362, 10.584], [6.762, 8.245, 5.159], [7.498, 1.3, 7.807], [9.35, 0.564, 9.621], [8.402, 5.485, 7.322], [9.606, 8.95, 14.16], [0.429, 5.288, 7.894], [8.231, 0.54, 10.773], [3.124, 0.401, 6.58], [3.268, 7.054, 7.318], [1.694, 6.722, 11.736], [3.863, 5.021, 10.437], [6.992, 3.644, 13.002], [9.973, 4.476, 5.602], [5.732, 4.594, 12.602], [1.805, -0.215, 13.113], [5.882, 6.712, 7.146], [6.503, 6.966, 13.819], [7.138, 8.477, 13.507], [7.027, 10.286, 9.967], [1.796, 0.036, 7.45], [5.55, 1.588, 6.029], [4.544, 6.226, 7.905], [1.69, 7.766, 10.504], [3.195, 3.532, 7.996], [9.284, 6.594, 9.514], [8.412, 3.343, 12.189], [7.985, 2.042, 11.292], [0.802, 1.483, 14.923], [1.057, 1.199, 8.344], [6.973, 10.341, 8.356], [4.412, 6.795, 5.02], [4.245, 4.676, 7.522], [9.366, 8.758, 5.168], [4.045, 2.17, 8.105], [5.007, 4.164, 11.223], [7.913, 9.271, 5.748], [8.308, 4.665, 5.924], [7.144, 5.593, 5.121], [2.264, 9.379, 8.495], [10.054, 9.759, 16.874], [2.872, 6.86, 5.74], [5.365, 10.351, 7.998], [4.539, 6.211, 9.527], [7.734, 9.245, 7.397], [3.465, 9.584, 11.02], [6.051, 6.814, 5.535], [0.458, 2.41, 10.619], [7.751, 3.126, 5.898], [8.648, 8.717, 12.853], [0.398, 5.78, 11.509], [8.947, 7.419, 11.95], [9.632, 3.02, 13.151], [1.903, 3.441, 6.984], [1.839, 7.302, 13.23], [0.908, 4.65, 6.461], [2.993, 5.714, 11.632], [3.335, -0.108, 12.452], [0.64, 10.018, 6.479], [0.274, 8.526, 5.988], [4.538, 0.976, 7.147], [0.358, 1.096, 9.771], [1.712, 7.989, 5.35], [8.66, 10.096, 12.03], [2.812, 7.689, 16.051], [3.317, 5.766, 21.762], [11.037, 2.232, 19.414], [11.29, 2.271, 21.555], [7.632, 10.351, 16.012], [3.318, 9.267, 21.765], [5.809, 2.289, 19.438], [5.685, 5.808, 19.501], [4.689, 9.323, 17.707], [11.056, 5.764, 19.45], [8.548, 7.46, 16.292], [4.784, 9.265, 23.162], [7.448, 0.522, 22.06], [8.563, 2.273, 21.763], [6.035, 5.771, 21.578], [7.448, 7.52, 22.061], [5.985, 6.205, 12.468], [6.078, 0.519, 23.535], [4.657, 4.014, 19.702], [8.894, 4.022, 23.579], [11.17, 9.322, 19.443], [7.191, 3.909, 19.922], [9.616, 5.656, 17.968], [8.56, 9.272, 21.765], [1.952, 7.54, 19.868], [4.783, 2.265, 23.162], [10.04, 2.27, 23.143], [11.332, 7.521, 23.51], [8.892, 0.523, 23.578], [11.289, 5.77, 21.555], [4.782, 5.765, 23.16], [6.035, 9.271, 21.579], [5.281, 7.265, 14.821], [3.272, 0.61, 18.084], [3.635, 7.515, 23.578], [7.214, 0.626, 19.776], [3.636, 4.016, 23.578], [6.079, 7.517, 23.535], [2.204, 0.516, 22.043], [7.107, 2.293, 17.779], [3.186, 7.503, 18.089], [2.203, 4.015, 22.04], [1.957, 0.571, 19.873], [3.635, 0.515, 23.583], [8.442, 3.98, 18.281], [10.04, 5.769, 23.143], [3.209, 4.091, 18.212], [7.513, 9.183, 18.227], [11.334, 4.017, 23.511], [9.96, 7.678, 19.446], [11.331, 0.52, 23.511], [6.079, 4.019, 23.536], [9.692, 2.338, 17.754], [6.036, 2.272, 21.579], [2.027, 9.359, 17.962], [7.122, 7.434, 19.98], [5.862, 9.289, 19.436], [4.647, 7.618, 19.608], [3.318, 2.264, 21.764], [8.342, 7.295, 18.314], [2.203, 7.516, 22.04], [10.039, 9.27, 23.143], [8.428, 0.578, 17.912], [8.562, 5.771, 21.763], [9.936, 3.954, 19.716], [1.927, 4.019, 19.882], [8.893, 7.52, 23.577], [7.448, 4.021, 22.061], [11.288, 9.27, 21.555], [3.047, 4.179, 16.168], [9.925, 0.407, 19.364], [1.885, 2.325, 17.884], [3.234, 0.236, 16.075], [7.068, 5.686, 18.058], [8.552, 4.736, 11.313], [4.68, 0.544, 19.591], [8.252, 4.16, 16.165], [1.799, 3.966, 13.897], [7.666, 6.015, 14.339], [8.846, 9.112, 15.758], [4.84, 4.435, 13.966], [1.876, 5.797, 17.981], [5.359, 9.727, 15.416], [5.947, 3.292, 15.707], [1.481, 9.684, 15.25], [8.865, 5.795, 15.569], [3.015, 5.878, 14.582], [4.39, 5.802, 17.885], [1.335, 2.188, 12.652], [4.512, 2.392, 17.738], [0.624, 3.43, 15.803], [3.443, 1.478, 12.258], [10.552, 5.479, 15.3], [5.701, 1.435, 15.022], [4.233, 9.651, 13.567]]}, "run_times": ["melt and quench of 2 cells with the learned potential PET-MAD, 64 runs (167 atoms): 3,600 to 5,682 s each on 4 vCPUs (AMD EPYC).", "r²SCAN relaxation, 127 runs (167 atoms): 162 to 1,112 s each on 16 vCPUs (AMD EPYC, Intel Xeon).", "HSE06 single point, 4 runs (167 atoms): 688 to 862 s each on 16 vCPUs (AMD EPYC, Intel Xeon)."]}